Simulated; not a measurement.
{"formula": "LiBa2GeH", "space_group": "P2_1/m", "property": "band gap", "method": {"name": "HSE06, without phonons or spin–orbit coupling, but for the values that name the coupling", "program": "dft", "known_error": "In our tests on 27 semiconductors to which it gave under 1 eV, HSE06 missed the measured gap by 0.2 eV on average."}, "notes": ["HSE06's band edges were sought on its k-mesh, at points where the ground state's bands lie at or near their edges, and where its own levels pointed to a narrower gap. So a place that symmetry doesn't fix is usually taken from those bands, and is only rough.", "Coordinates of k are in the reciprocal axes of the conventional cell."], "caution": "The crystal's structure or ground state is in some doubt; see the notes after the results.", "values": {"band_gap_eV": 0.68, "gap_type": "indirect", "valence_top_at": "zone-boundary point k = (0, 0, 0.5)", "conduction_bottom_at": "near k = (0.1, 0, −0.28)", "least_direct_gap_eV": 0.8, "least_direct_gap_at": "near k = (0.36, 0, −0.47)", "band_gap_with_spin_orbit_eV": 0.67}, "structure": {"cell": {"a": 7.224, "b": 4.776, "c": 7.978, "beta": 110.84}, "sites": [["Li", "2e", 0.0686, 0.25, 0.1741], ["Ba", "2e", 0.6531, 0.25, 0.8715], ["Ba", "2e", 0.759, 0.25, 0.4375], ["Ge", "2e", 0.1386, 0.25, 0.8269], ["H", "2e", 0.3472, 0.25, 0.3668]], "relaxed_in": "r²SCAN+rVV10", "starting_structure": "a calculated one from the Alexandria database"}, "ground_state": {"method": "r²SCAN+rVV10", "program": "dft", "energy_above_hull_meV_per_atom": 49, "band_gap_eV": 0.48, "magnetic_order": "none"}, "notes_on_the_results": {"notes": ["At their nearest, the two edges' k-points lie 0.24 Å⁻¹ apart.", "The gap with spin–orbit coupling is HSE06's, less the 0.01 eV that the coupling takes from the gap in r²SCAN on this structure.", "The remaining notes are on the crystal's structure and ground state.", "The crystal's relaxation moved far from the starting structure."]}, "run_times": {"this_property": ["HSE06 single point with band energies (10 atoms, 72 k-points, bands at 8 k-points): 29 s on 16 vCPUs (Intel Xeon).", "r²SCAN single point, 2 runs (10 atoms): 7 s (36 k-points) and 21 s (150 k-points) on 4 vCPUs (Intel Xeon).", "r²SCAN single point with band energies (10 atoms, 96 k-points, bands at 166 k-points): 13 s on 16 vCPUs (Intel Xeon).", "r²SCAN single point with band energies, 3 runs (10 atoms, 96 k-points): from 12 s (bands at 10 k-points) to 30 s (bands at 41 k-points) on 4 vCPUs (Intel Xeon), summing to 55 s.", "r²SCAN+SOC single point with band energies (10 atoms, 60 k-points, with a search for the band edges over many further k-points): 20 s on 16 vCPUs (Intel Xeon).", "Together these used 22 vCPU-minutes.", "Of these, the runs added for a study of the band edges with spin–orbit coupling (methods run: r²SCAN, r²SCAN+SOC) used 14 vCPU-minutes.", "A calculation may also rest on runs that weren't added for it."]}}